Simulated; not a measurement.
{"film": "amorphous In–Zn oxide (In:Zn = 1:2)", "defect": "an oxygen vacancy", "method": "Plane-wave PAW DFT in VASP 6.6.1, with the potentials In_d, Ga_d_GW, Zn, O and H, at 450 eV, in a periodic amorphous cell of about 72 metal atoms, made self-consistent at the one k-point (¼, ¼, ¼). Each run begins with a rough one in PBEsol, which in a charged cell gives a BRMIX warning, as it starts from neutral atoms. Every run is a single point at a structure that r²SCAN relaxed in our DFT code, in a cell that a learned potential had quenched. A defect's structure is a minimum from a search about one site. It needn't be the lowest there, nor its charge the stable one. The cell has one defect for about 100 O, and a uniform background cancels any charge. Its O are matched to the perfect film's by the least movement, which also names any vacant site, and a distance from the defect is from the nearest of that site and its H. r²SCAN and LAK are meta-GGAs, and HSE06 is a screened hybrid. A hyperfine coupling, as ESR or ENDOR sees it, is between the cell's one unpaired electron and a nucleus, with the atoms at rest, scalar relativity and no spin–orbit coupling. It has an isotropic (Fermi contact) part and a dipolar one, and its principal values include both. The core's polarisation is included for O, and left out for the metals. The nuclear g-factors are 5.586 for ¹H, −0.758 for ¹⁷O, 1.231 for ¹¹⁵In, 1.344 for ⁶⁹Ga and 0.350 for ⁶⁷Zn, from PySCF's table. An atom's spin is that within its own sphere, so the atoms' spins add up to less than one, and H's small sphere holds only about 37% of a neutral H atom's. The spread is the share of the atoms over which the spin lies, by the participation ratio of their spins' sizes. The pattern's standard deviation is that in field of all the ESR lines together, resolved splittings included, from the couplings of all the cell's In, Ga and H, taken as those isotopes, over all directions, at a g of 2 and in a much greater field. It isn't one line's width, and where one nucleus gives most of it, ESR may see separate lines. In, Ga and Zn count as bonded to O within 2.65, 2.35 and 2.5 Å, and to H within 2.45, 2.2 and 2.25, and H to O within 1.3.", "film's_making": "The film is modelled by 7 cubic, periodic and stoichiometric cells of 156 atoms, with no surface and no hydrogen of their own. A learned potential cooled each from a melt, at 10 K/ps from 1,900 to 700 K, at no pressure. 1 more of this film's cells was dropped for beginning to crystallise. r²SCAN relaxed the cells to zero pressure, though a cube keeps a shear stress of about 1 GPa, and aged them: it put a vacancy (neutral, and +2) or a proton at each O, or a hydride beside each metal atom, relaxed, undid that and relaxed again, and kept any form that was over 0.04 eV lower with no O–O or metal–metal bond. A wider search can still find lower ones. A sputtered or ALD film isn't made so, and its structure may differ.", "known_errors": "Such a form is almost never the stable one, and many sites have none. Of about 2,100, 99% lay over the mean of the two neighbouring charges in HSE06, and a neutral H atom by 1.7 to 3.2 eV. In eight small radicals in r²SCAN, each element's largest principal values were on average within 3% of those of PySCF with all electrons. In another, whose spin lies in a p orbital of O, r²SCAN's isotropic part there was 50% too large, and HSE06's 4%. At a Zn with spin in its d shell, the core's term that is left out can exceed the isotropic coupling. In six defects' cells in r²SCAN, four k-points moved the largest isotropic coupling by at most 3%, though in three the gap closed, so a larger cell, which wasn't tried, might not hold the electron so. LAK's and HSE06's values are at r²SCAN's structure, and would differ at their own. No second code has repeated a film.", "lab_check": "Against the largest principal values at ten nuclei, of interstitial Zn in ZnSe, H in CaF₂, muonium in MgO and the radicals ZnH, GaO and InO, HSE06's median miss was 5%, with eight within 30%, which passes our bars of 15% and three quarters. r²SCAN's was 5%, and LAK's 6%. But the only Ga and In among them, in GaO and InO, were 46 and 68% too small in HSE06, 30 and 44% in r²SCAN, and 10 and 12% in LAK. We found no measured coupling of a vacancy, or in a film.", "series": "Hyperfine couplings: oxygen vacancies in amorphous In–Zn oxide (In:Zn = 1:2)", "cell": {"name": "cell 1, site 98, from a later search", "atoms_with_no_defect": "In24 Zn48 O84", "side_Å": 12.46, "film's_density_g/cm³": 6.17}, "charge": "+1", "metals_about_the_vacant_site_in_the_perfect_film": "In4", "atoms_within_4_Å_of_the_defect_or_described_below,_by_their_numbers_in_this_cell,_xyz_in_Å": "the vacant site: 0.00 0.00 0.00; In 9: 0.46 -1.75 0.53; In 0: -1.95 0.55 0.65; O 90: 1.81 -0.94 -0.99; In 13: 0.66 -0.07 -2.44; O 145: 1.88 -0.78 1.71; O 150: -1.44 2.23 -0.52; Zn 36: 0.64 2.74 -0.60; In 6: 1.67 1.35 1.96; O 116: 2.29 1.82 -0.06; O 107: -1.54 -2.48 0.62; O 148: -1.33 -0.28 -2.89; O 93: 0.45 2.01 -2.52; O 117: -1.99 -0.35 2.61; O 74: 0.34 2.92 1.70; Zn 51: 3.42 0.27 -0.54; O 140: -3.71 -0.39 0.21; In 15: -1.73 2.18 -2.59; O 82: 0.57 -2.74 -2.62; In 20: -1.17 0.69 4.21", "about_this_form": ["In r²SCAN this form's highest filled level lies over the conduction edge or within 0.6 eV of it, so in a larger cell the band may take its electrons."], "electrons": "one more than O²⁻, OH⁻, H⁻ and H₂ need", "spin's_spread": {"r²SCAN": 0.081, "LAK": 0.072, "HSE06": 0.065}, "atom_with_the_most_spin_in_its_sphere": {"r²SCAN": "In 0", "LAK": "In 0", "HSE06": "In 0"}, "nuclei,_which_are_any_H_and_the_atoms_with_the_most_spin_or_contact_density": [{"nucleus": "¹¹⁵In of atom 0", "neighbours": "O at 2.04, 2.11, 2.16 and 2.29 Å; nearest metal Zn at 2.83 Å", "from_the_defect_Å": 2.13, "in_the_perfect_film": "O at 2.04, 2.11, 2.12, 2.20 and 2.26 Å; nearest metal Zn at 2.84 Å", "moved_from_there_Å": 0.1, "spin_in_s,_p_and_d": {"r²SCAN": "0.061 0.050 0.008", "LAK": "0.066 0.057 0.007", "HSE06": "0.072 0.051 0.010"}, "isotropic_coupling_MHz": {"r²SCAN": 1855, "LAK": 1900, "HSE06": 2019}, "principal_values_MHz": {"r²SCAN": [1797, 1802, 1965], "LAK": [1834, 1840, 2026], "HSE06": [1956, 1961, 2140]}}, {"nucleus": "¹⁷O of atom 107", "neighbours_(and_how_many_O_each_metal_has)": "Zn at 2.04 Å (4 O), In at 2.13 Å (4 O), In at 2.22 Å (6 O), In at 2.31 Å (6 O)", "from_the_defect_Å": 2.98, "in_the_perfect_film": "Zn at 2.04 Å (4 O), In at 2.12 Å (5 O), In at 2.16 Å (6 O), In at 2.25 Å (6 O)", "moved_from_there_Å": 0.17, "spin_in_s,_p_and_d": {"r²SCAN": "0.007 0.066 0.000", "LAK": "0.007 0.071 0.000", "HSE06": "0.008 0.066 0.000"}, "isotropic_coupling_MHz": {"r²SCAN": -61.2, "LAK": -65.3, "HSE06": -67.2}, "principal_values_MHz": {"r²SCAN": [-48.2, -48.7, -86.6], "LAK": [-52.3, -52.9, -90.7], "HSE06": [-53.5, -54.2, -93.9]}}, {"nucleus": "¹¹⁵In of atom 9", "neighbours": "O at 2.08, 2.13, 2.14 and 2.19 Å; nearest metal Zn at 3.09 Å", "from_the_defect_Å": 1.88, "in_the_perfect_film": "O at 2.11, 2.12, 2.13, 2.17 and 2.25 Å; nearest metal Zn at 3.00 Å", "moved_from_there_Å": 0.37, "spin_in_s,_p_and_d": {"r²SCAN": "0.030 0.020 0.010", "LAK": "0.030 0.021 0.010", "HSE06": "0.036 0.021 0.011"}, "isotropic_coupling_MHz": {"r²SCAN": 937, "LAK": 876, "HSE06": 1015}, "principal_values_MHz": {"r²SCAN": [905, 913, 993], "LAK": [840, 847, 941], "HSE06": [981, 987, 1078]}}, {"nucleus": "¹⁷O of atom 150", "neighbours_(and_how_many_O_each_metal_has)": "Zn at 2.02 Å (4 O), In at 2.09 Å (6 O), In at 2.11 Å (4 O), Zn at 2.15 Å (5 O)", "from_the_defect_Å": 2.71, "in_the_perfect_film": "Zn at 1.97 Å (4 O), In at 2.09 Å (6 O), In at 2.12 Å (5 O), Zn at 2.20 Å (5 O)", "moved_from_there_Å": 0.16, "spin_in_s,_p_and_d": {"r²SCAN": "0.006 0.050 0.000", "LAK": "0.007 0.056 0.000", "HSE06": "0.007 0.051 0.000"}, "isotropic_coupling_MHz": {"r²SCAN": -58.6, "LAK": -60.8, "HSE06": -62.8}, "principal_values_MHz": {"r²SCAN": [-48.9, -49.1, -77.8], "LAK": [-50.7, -51.0, -80.7], "HSE06": [-52.5, -52.6, -83.4]}}, {"nucleus": "¹¹⁵In of atom 20", "neighbours": "O at 2.08, 2.08, 2.09, 2.15 and 2.35 Å; nearest metal Zn at 3.10 Å", "from_the_defect_Å": 4.42, "in_the_perfect_film": "O at 2.06, 2.07, 2.09, 2.21 and 2.33 Å; nearest metal Zn at 3.05 Å", "moved_from_there_Å": 0.09, "spin_in_s,_p_and_d": {"r²SCAN": "0.002 0.000 0.000", "LAK": "0.001 0.000 0.000", "HSE06": "0.002 0.000 0.000"}, "isotropic_coupling_MHz": {"r²SCAN": 47.9, "LAK": 31.1, "HSE06": 45.6}, "principal_values_MHz": {"r²SCAN": [47.2, 47.5, 49.0], "LAK": [30.4, 30.8, 32.2], "HSE06": [44.9, 45.1, 46.9]}}, {"nucleus": "¹¹⁵In of atom 13", "neighbours": "O at 2.04, 2.05, 2.08 and 2.10 Å; nearest metal Zn at 3.05 Å", "from_the_defect_Å": 2.53, "in_the_perfect_film": "O at 2.06, 2.08, 2.12, 2.23, 2.26 and 2.60 Å; nearest metal Zn at 3.04 Å", "moved_from_there_Å": 0.28, "spin_in_s,_p_and_d": {"r²SCAN": "0.002 -0.001 0.001", "LAK": "0.001 -0.002 0.001", "HSE06": "0.002 -0.001 0.001"}, "isotropic_coupling_MHz": {"r²SCAN": 52.2, "LAK": 22.7, "HSE06": 50.9}, "principal_values_MHz": {"r²SCAN": [51.0, 51.1, 54.5], "LAK": [21.0, 21.8, 25.2], "HSE06": [49.0, 49.5, 54.1]}}], "ESR_pattern's_standard_deviation_mT": {"whole": {"r²SCAN": 213.6, "LAK": 215.0, "HSE06": 232.3}, "without_the_nucleus_that_adds_most": {"r²SCAN": 96.8, "LAK": 90.2, "HSE06": 104.7}}, "run_times": ["r²SCAN single point with spin, and hyperfine couplings, in VASP (155 atoms): 1,509 s on 16 vCPUs (Intel Xeon).", "LAK single point with spin, and hyperfine couplings, in VASP (155 atoms): 1,771 s on 16 vCPUs (Intel Xeon).", "HSE06 single point with spin, and hyperfine couplings, in VASP (155 atoms): 2,393 s on 32 vCPUs (Intel Xeon)."]}